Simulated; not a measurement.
{"case": "Sb in place of Ge or Si at the interface of Si₀.₅Ge₀.₅ on Si(110)", "method": "The results below are calculated by density functional theory, and not measured. Each follows the name of its functional. The learned potential PET-MAD relaxed 187 starting structures. From its lowest and displacements of the best, r²SCAN in our DFT code (PAW, 500 eV, Gaussian smearing of 0.1 eV) relaxed 25 to 0.02 eV/Å on a shifted 3×3 k-mesh, and gave the listed sites' values on 7×7. The cell keeps the clean superlattice's size. HSE06, also in our DFT code, ran on the whole cell at r²SCAN's structures. Its value is its difference from r²SCAN on 2×2, added to r²SCAN's. Taking that on 2×2 with another shift instead moves the energies and shifts that are given by up to 0.01 eV. Band edges are the bulk crystal's in the same functional, placed in the cell by the potential at its atoms. For the lower density, only each region's lowest site, and any undistorted rival of a distorted one, were relaxed again by r²SCAN in a wider cell, with spin where they had it and values on 3×4. The meshes leave a change of under about 0.03 eV between the densities unresolved. A site has spin only where a moment is given. Nothing has spin–orbit coupling.", "check_against_measurements": "Eight partition energies, of B, P and As between Si or Ge and SiGe and of Be and Zn at junctions on GaAs and InP, were compared with values worked out from measured concentrations, after scaling to the measured alloy where that differed. r²SCAN had the preferred side right in all eight and missed them by 0.05 eV (root mean square), and HSE06 by 0.07 eV, against 0.12 eV for guessing no preference. Arsenic was tested only against Ge, and the values on Si are means over two ordered alloys, of which that with 25% Ge gave P no preference. No measurement tested the segregation energies to the interface itself, the shifts, the offsets, any interstitial, any other dopant or host, or any other sort of junction.", "numerical_checks": "In 13 cases at such junctions, r²SCAN single points in VASP came within 0.02 eV of our DFT code's for one segregation energy each and any shift, and a finer k-mesh moved those by up to 0.02 eV. A longer search found no lower site for that energy. In eight more, with Li, Na, Cu, Br, Tl, Pb, Sc and Cd, r²SCAN in VASP came within 0.03 eV.", "limits": "This is one ordered interface at 0 K, with one dopant atom in each cell. It has no steps, dislocations, vacancies, clusters or second phases, which can dominate a real sample, and nothing tests whether so much of the dopant would dissolve.", "interface": "Calculated figures here are r²SCAN's, unless another method is named. The cell is a coherent (110) superlattice of 27 Å of Si and 28 Å of Si₀.₅Ge₀.₅, in the diamond structure, at r²SCAN's lattice constant of Si (a = 5.444 Å). The Si₀.₅Ge₀.₅ is compressed by 1.9% in the plane. The Si₀.₅Ge₀.₅ is an ordered stand-in for the random alloy, in which every atom has two Ge and two Si neighbours. The atoms and the period were relaxed in r²SCAN from the ideal lattice's sites. No intermixed or stepped interface was tried, and there are no dislocations.", "definitions": "The segregation energy is that of the cell with Sb on the lowest site found at the interface, less that with it on the lowest found in one side's interior, both in place of Ge or Si. It is negative where the dopant prefers the interface, which reaches from about 5.0 Å under the boundary to 3.9 Å over it. The boundary is the height at which Si, below, meets Si₀.₅Ge₀.₅. The energies in sites count from that lowest site at the interface. Every cell is neutral and has one dopant, so in an interior too the dopants form a sheet. Its carriers can pass to the other side, 1 to 2 nm away, so that reference isn't a bulk crystal's at a set Fermi level. The shift is the rise that the dopant gives to the bands of Si₀.₅Ge₀.₅ against those of Si, from the electrostatic potential at each side's deep atoms, followed along its slope to the boundary. Only one of the cell's two interfaces is doped. An offset is the edge of Si₀.₅Ge₀.₅ less that of Si. Sb was also tried as an interstitial, with DFT only where the potential put that near the lowest. Sites that replace different atoms are compared at the chemical potentials that the crystals Si and SiGe set.", "warnings": ["The alloy is one ordered arrangement. In r²SCAN two such alloys on Si departed from a steady trend with Ge by about 0.1 eV in the conduction offset and 0.06 eV in donors' energies, so smaller values needn't have a random alloy's sign."], "dopant_density_in_1e14_per_cm2": 1.19, "segregation_energy_eV": {"from the interior of Si": {"r2SCAN": 0.02, "HSE06": 0.02}, "from the interior of Si₀.₅Ge₀.₅": {"r2SCAN": -0.01, "HSE06": -0.01}}, "band_offset_shift_eV": {"r2SCAN": null, "HSE06": null}, "lowest_site_at_the_interface": {"relaxed_in": "r2SCAN", "place": "the third atomic layer of Si", "sort": "in place of Si", "height_over_the_boundary_A": -4.8, "neighbours": "4 Si at 2.56 to 2.57 Å", "replaces_atom": 89}, "partition_energy_eV": {"inside Si₀.₅Ge₀.₅ less inside Si": {"r2SCAN": 0.03, "HSE06": 0.02}}, "band_offsets_eV": {"r2SCAN": {"clean": {"valence": 0.4, "conduction": -0.02}}, "HSE06": {"clean": {"valence": 0.43, "conduction": -0.05}}}, "at_a_lower_density_in_r2SCAN": {"dopant_density_in_1e14_per_cm2": 0.6, "segregation_energy_eV": {"from the interior of Si": 0.01, "from the interior of Si₀.₅Ge₀.₅": 0.04}, "band_offset_shift_eV": null, "neighbours_at_the_interface": "4 Si at 2.56 to 2.57 Å"}, "sites": [{"relaxed_in": "r2SCAN", "place": "the interior of Si", "sort": "in place of Si", "height_over_the_boundary_A": -14.4, "neighbours": "4 Si at 2.56 to 2.57 Å", "replaces_atom": 49, "counts_as_the_interface": false, "energy_eV": {"r2SCAN": -0.02, "HSE06": -0.02}}, {"relaxed_in": "r2SCAN", "place": "the fifth atomic layer of Si", "sort": "in place of Si", "height_over_the_boundary_A": -8.7, "neighbours": "4 Si at 2.56 to 2.57 Å", "replaces_atom": 73, "counts_as_the_interface": false, "energy_eV": {"r2SCAN": -0.01}}, {"relaxed_in": "r2SCAN", "place": "the third atomic layer of Si", "sort": "in place of Si", "height_over_the_boundary_A": -4.8, "neighbours": "4 Si at 2.56 to 2.57 Å", "replaces_atom": 89, "counts_as_the_interface": true, "energy_eV": {"r2SCAN": 0.0, "HSE06": 0.0}, "band_offset_shift_eV": {"r2SCAN": null, "HSE06": null}}, {"relaxed_in": "r2SCAN", "place": "the second atomic layer of Si", "sort": "in place of Si", "height_over_the_boundary_A": -2.9, "neighbours": "4 Si at 2.56 to 2.57 Å", "replaces_atom": 97, "counts_as_the_interface": true, "energy_eV": {"r2SCAN": 0.01}, "band_offset_shift_eV": {"r2SCAN": null}}, {"relaxed_in": "r2SCAN", "place": "the first atomic layer of Si", "sort": "in place of Si", "height_over_the_boundary_A": -1.0, "neighbours": "3 Si at 2.56 Å and 1 Ge at 2.61 Å", "replaces_atom": 105, "counts_as_the_interface": true, "energy_eV": {"r2SCAN": 0.02}, "band_offset_shift_eV": {"r2SCAN": null}}, {"relaxed_in": "r2SCAN", "place": "the first atomic layer of Si₀.₅Ge₀.₅", "sort": "in place of Ge", "height_over_the_boundary_A": 1.0, "neighbours": "2 Si at 2.55 to 2.56 Å and 2 Ge at 2.59 to 2.61 Å", "replaces_atom": 117, "counts_as_the_interface": true, "energy_eV": {"r2SCAN": 0.0, "HSE06": 0.0}, "band_offset_shift_eV": {"r2SCAN": null, "HSE06": null}}, {"relaxed_in": "r2SCAN", "place": "the second atomic layer of Si₀.₅Ge₀.₅", "sort": "in place of Ge", "height_over_the_boundary_A": 3.0, "neighbours": "2 Si at 2.54 to 2.56 Å and 2 Ge at 2.59 to 2.61 Å", "replaces_atom": 125, "counts_as_the_interface": true, "energy_eV": {"r2SCAN": 0.01}, "band_offset_shift_eV": {"r2SCAN": null}}, {"relaxed_in": "r2SCAN", "place": "the interior of Si₀.₅Ge₀.₅", "sort": "in place of Ge", "height_over_the_boundary_A": 12.9, "neighbours": "2 Si at 2.54 to 2.57 Å and 2 Ge at 2.58 to 2.61 Å", "replaces_atom": 163, "counts_as_the_interface": false, "energy_eV": {"r2SCAN": 0.01, "HSE06": 0.01}}, {"relaxed_in": "r2SCAN", "place": "the interior of Si₀.₅Ge₀.₅", "sort": "in place of Si", "height_over_the_boundary_A": 12.9, "neighbours": "2 Si at 2.54 to 2.57 Å and 2 Ge at 2.59 to 2.61 Å", "replaces_atom": 161, "counts_as_the_interface": false, "energy_eV": {"r2SCAN": 0.02}}], "change_in_an_electrons_potential_energy": {"about": "In r²SCAN, with the dopant on that lowest site: the median over the other atoms in slices of 4 Å, against the deep atoms of Si.", "height_over_the_boundary_A": [-25, -21, -17, -13, -10, -6, -2, 2, 6, 10, 14, 18, 22, 26], "eV": [0.09, 0.09, 0.07, 0.02, -0.07, -0.21, -0.2, -0.07, -0.01, 0.03, 0.06, 0.08, 0.09, 0.09]}, "why_null": ["For r²SCAN's shift, HSE06's shift, the lower density's shift and a shift in sites: the doped cell has a partly filled band or bent bands, so that the shift depends on where it's read."], "structures": {"about": "Cartesian positions in Å, both relaxed in r²SCAN. The doped one has the lowest site at the interface, and began from PET-MAD's relaxed structure. Atoms count from 1.", "cell": [[9.4299, 0.0, 0.0], [3.1433, 8.8906, 0.0], [0.0, 0.0, 54.6687]], "boundary_z": 26.69, "clean": ["Si -0.005 0.027 0.717", "Si 6.281 4.472 0.716", "Si 7.075 6.684 0.699", "Si 0.789 2.239 0.699", "Si 7.074 -0.026 0.715", "Si 3.931 4.419 0.716", "Si 3.139 2.206 0.699", "Si 9.425 6.651 0.699", "Si 3.927 7.781 2.624", "Si 7.071 3.336 2.623", "Si 6.283 7.784 2.625", "Si 9.427 3.339 2.625", "Si 6.286 1.110 2.623", "Si 3.143 5.555 2.623", "Si 3.930 1.107 2.626", "Si 10.217 5.553 2.626", "Si 3.141 2.226 4.546", "Si 9.428 6.671 4.546", "Si 7.071 6.665 4.545", "Si 0.784 2.220 4.545", "Si 7.072 0.003 4.551", "Si 3.928 4.448 4.551", "Si -0.001 -0.003 4.551", "Si 6.285 4.442 4.551", "Si 3.927 1.112 6.471", "Si 10.214 5.557 6.471", "Si 6.286 7.778 6.470", "Si 9.429 3.333 6.471", "Si 3.928 7.778 6.476", "Si 7.072 3.333 6.476", "Si 6.284 1.112 6.475", "Si 3.141 5.557 6.475", "Si -0.002 0.000 8.399", "Si 6.285 4.446 8.399", "Si 7.071 6.668 8.397", "Si 0.784 2.223 8.398", "Si 7.070 -0.001 8.399", "Si 3.927 4.445 8.399", "Si 3.141 2.222 8.397", "Si 9.428 6.667 8.398", "Si 3.927 7.779 10.324", "Si 7.070 3.335 10.324", "Si 6.284 7.779 10.323", "Si 9.428 3.334 10.323", "Si 6.285 1.111 10.324", "Si 3.142 5.556 10.324", "Si 3.927 1.111 10.323", "Si 10.214 5.556 10.323", "Si 3.141 2.222 12.249", "Si 9.427 6.668 12.248", "Si 7.070 6.668 12.249", "Si 0.783 2.223 12.249", "Si 7.070 0.000 12.249", "Si 3.926 4.445 12.250", "Si -0.002 0.000 12.249", "Si 6.284 4.445 12.250", "Si 3.927 1.112 14.175", "Si 10.213 5.557 14.175", "Si 6.284 7.780 14.175", "Si 9.428 3.334 14.175", "Si 3.927 7.779 14.174", "Si 7.070 3.334 14.174", "Si 6.285 1.111 14.174", "Si 3.141 5.557 14.175", "Si -0.002 0.000 16.099", "Si 6.284 4.445 16.099", "Si 7.070 6.668 16.100", "Si 0.784 2.223 16.100", "Si 7.071 0.000 16.099", "Si 3.927 4.446 16.100", "Si 3.141 2.223 16.100", "Si 9.428 6.668 16.100", "Si 3.928 7.780 18.024", "Si 7.071 3.335 18.024", "Si 6.285 7.779 18.025", "Si 9.429 3.334 18.026", "Si 6.284 1.112 18.024", "Si 3.141 5.557 18.025", "Si 3.927 1.112 18.025", "Si 10.214 5.557 18.026", "Si 3.142 2.222 19.952", "Si 9.428 6.667 19.952", "Si 7.070 6.670 19.952", "Si 0.784 2.225 19.953", "Si 7.071 -0.001 19.948", "Si 3.928 4.444 19.948", "Si -0.002 0.002 19.948", "Si 6.285 4.447 19.947", "Si 3.931 1.111 21.878", "Si 10.218 5.557 21.878", "Si 6.282 7.781 21.878", "Si 9.425 3.336 21.878", "Si 3.924 7.781 21.872", "Si 7.068 3.335 21.872", "Si 6.287 1.111 21.872", "Si 3.145 5.556 21.871", "Si -0.001 0.000 23.800", "Si 6.286 4.444 23.800", "Si 7.075 6.664 23.797", "Si 0.789 2.219 23.797", "Si 7.069 0.002 23.800", "Si 3.926 4.448 23.799", "Si 3.139 2.228 23.797", "Si 9.426 6.672 23.798", "Si 3.951 7.768 25.707", "Si 7.095 3.322 25.707", "Si 6.302 7.777 25.722", "Si 9.446 3.332 25.723", "Si 6.261 1.124 25.707", "Si 3.118 5.570 25.707", "Si 3.910 1.114 25.724", "Si 10.197 5.559 25.725", "Si 3.135 2.179 27.680", "Si 9.421 6.624 27.680", "Si 7.078 6.714 27.679", "Si 0.792 2.268 27.680", "Ge 7.046 -0.019 27.652", "Ge 3.903 4.426 27.652", "Ge 0.027 0.020 27.653", "Ge 6.314 4.465 27.653", "Si 3.910 1.106 29.634", "Si 10.197 5.550 29.634", "Si 6.304 7.786 29.634", "Si 9.448 3.340 29.634", "Ge 3.934 7.807 29.676", "Ge 7.077 3.361 29.676", "Ge 6.281 1.085 29.675", "Ge 3.138 5.530 29.675", "Si -0.010 -0.020 31.660", "Si 6.276 4.426 31.659", "Ge 7.048 6.665 31.608", "Ge 0.762 2.220 31.610", "Si 7.082 0.020 31.659", "Si 3.939 4.466 31.659", "Ge 3.168 2.227 31.609", "Ge 9.454 6.671 31.609", "Si 3.911 7.775 33.597", "Si 7.055 3.330 33.596", "Ge 6.280 7.756 33.635", "Ge 9.424 3.311 33.637", "Si 6.305 1.117 33.596", "Si 3.161 5.562 33.596", "Ge 3.936 1.135 33.636", "Ge 10.222 5.581 33.636", "Si 3.133 2.206 35.616", "Si 9.420 6.652 35.617", "Si 7.083 6.686 35.616", "Si 0.796 2.240 35.617", "Ge 7.048 0.000 35.573", "Ge 3.906 4.445 35.572", "Ge 0.024 0.000 35.573", "Ge 6.311 4.446 35.573", "Si 3.911 1.108 37.553", "Si 10.198 5.553 37.553", "Si 6.305 7.785 37.554", "Si 9.449 3.340 37.554", "Ge 3.936 7.802 37.600", "Ge 7.080 3.358 37.599", "Ge 6.280 1.089 37.600", "Ge 3.137 5.533 37.599", "Si -0.010 -0.015 39.578", "Si 6.277 4.431 39.577", "Ge 7.048 6.670 39.532", "Ge 0.762 2.225 39.533", "Si 7.083 0.016 39.578", "Si 3.940 4.462 39.578", "Ge 3.167 2.223 39.532", "Ge 9.453 6.668 39.531", "Si 3.911 7.776 41.514", "Si 7.054 3.331 41.514", "Ge 6.280 7.758 41.561", "Ge 9.423 3.313 41.561", "Si 6.305 1.116 41.515", "Si 3.162 5.562 41.514", "Ge 3.937 1.135 41.560", "Ge 10.223 5.581 41.559", "Si 3.133 2.208 43.538", "Si 9.419 6.652 43.538", "Si 7.083 6.684 43.539", "Si 0.796 2.239 43.538", "Ge 7.048 0.001 43.494", "Ge 3.905 4.447 43.493", "Ge 0.024 0.000 43.492", "Ge 6.310 4.445 43.492", "Si 3.909 1.107 45.475", "Si 10.197 5.552 45.475", "Si 6.306 7.783 45.476", "Si 9.450 3.338 45.477", "Ge 3.938 7.803 45.519", "Ge 7.081 3.358 45.519", "Ge 6.278 1.091 45.519", "Ge 3.135 5.535 45.519", "Si -0.011 -0.015 47.496", "Si 6.276 4.430 47.496", "Ge 7.049 6.669 47.456", "Ge 0.761 2.224 47.457", "Si 7.082 0.015 47.495", "Si 3.939 4.460 47.495", "Ge 3.167 2.221 47.456", "Ge 9.455 6.666 47.455", "Si 3.907 7.776 49.432", "Si 7.051 3.331 49.432", "Ge 6.276 7.758 49.482", "Ge 9.419 3.314 49.483", "Si 6.309 1.114 49.433", "Si 3.166 5.559 49.433", "Ge 3.941 1.134 49.483", "Ge 10.228 5.580 49.483", "Si 3.131 2.207 51.458", "Si 9.417 6.652 51.458", "Si 7.083 6.683 51.457", "Si 0.797 2.238 51.458", "Ge 7.046 0.003 51.416", "Ge 3.902 4.449 51.417", "Ge 0.027 -0.004 51.415", "Ge 6.313 4.441 51.415", "Si 3.885 1.119 53.412", "Si 10.172 5.564 53.412", "Si 6.331 7.771 53.412", "Si 9.474 3.326 53.412", "Ge 3.956 7.799 53.439", "Ge 7.099 3.354 53.439", "Ge 6.260 1.093 53.438", "Ge 3.116 5.539 53.439"], "doped": ["Si -0.012 0.027 0.711", "Si 6.275 4.472 0.711", "Si 7.069 6.684 0.694", "Si 0.782 2.239 0.694", "Si 7.069 -0.026 0.711", "Si 3.925 4.419 0.711", "Si 3.132 2.207 0.694", "Si 9.418 6.652 0.694", "Si 3.921 7.781 2.616", "Si 7.064 3.335 2.616", "Si 6.276 7.784 2.618", "Si 9.419 3.339 2.618", "Si 6.279 1.110 2.616", "Si 3.136 5.555 2.616", "Si 3.924 1.107 2.618", "Si 10.211 5.552 2.619", "Si 3.135 2.226 4.535", "Si 9.422 6.672 4.536", "Si 7.065 6.664 4.536", "Si 0.778 2.219 4.536", "Si 7.065 0.003 4.542", "Si 3.922 4.448 4.541", "Si -0.008 -0.002 4.541", "Si 6.278 4.443 4.541", "Si 3.921 1.111 6.457", "Si 10.207 5.557 6.459", "Si 6.279 7.779 6.459", "Si 9.422 3.334 6.459", "Si 3.922 7.779 6.464", "Si 7.065 3.333 6.464", "Si 6.277 1.112 6.464", "Si 3.134 5.558 6.464", "Si -0.009 0.001 8.385", "Si 6.278 4.446 8.385", "Si 7.064 6.668 8.383", "Si 0.778 2.223 8.383", "Si 7.064 -0.001 8.385", "Si 3.921 4.444 8.384", "Si 3.134 2.223 8.380", "Si 9.421 6.668 8.384", "Si 3.921 7.779 10.306", "Si 7.064 3.333 10.306", "Si 6.278 7.780 10.306", "Si 9.420 3.335 10.305", "Si 6.278 1.112 10.307", "Si 3.134 5.558 10.306", "Si 3.921 1.110 10.302", "Si 10.207 5.556 10.307", "Si 3.134 2.224 12.221", "Si 9.420 6.669 12.229", "Si 7.064 6.666 12.229", "Si 0.777 2.222 12.227", "Si 7.065 -0.001 12.229", "Si 3.920 4.445 12.228", "Si -0.009 0.001 12.228", "Si 6.277 4.445 12.228", "Si 3.921 1.109 14.137", "Si 10.207 5.556 14.151", "Si 6.278 7.779 14.151", "Si 9.420 3.336 14.149", "Si 3.922 7.779 14.150", "Si 7.063 3.333 14.150", "Si 6.277 1.112 14.151", "Si 3.132 5.559 14.149", "Si -0.008 0.005 16.069", "Si 6.272 4.446 16.069", "Si 7.067 6.664 16.073", "Si 0.776 2.225 16.072", "Si 7.066 -0.006 16.072", "Si 3.919 4.447 16.070", "Si 3.132 2.225 16.052", "Si 9.422 6.666 16.076", "Si 3.929 7.783 17.985", "Si 7.056 3.327 17.985", "Si 6.280 7.772 17.997", "Si 9.408 3.340 17.989", "Si 6.284 1.107 17.995", "Si 3.133 5.570 17.987", "Si 3.929 1.099 17.958", "Si 10.206 5.558 18.003", "Si 3.072 2.311 19.773", "Si 9.428 6.657 19.939", "Si 7.073 6.635 19.906", "Si 0.735 2.231 19.922", "Si 7.091 -0.021 19.902", "Si 3.927 4.486 19.918", "Si 0.012 -0.011 19.917", "Si 6.281 4.421 19.917", "Sb 3.924 1.108 21.875", "Si 10.208 5.558 21.873", "Si 6.212 7.583 21.872", "Si 9.435 3.342 21.873", "Si 3.879 7.767 21.868", "Si 7.087 3.365 21.868", "Si 6.487 1.102 21.868", "Si 3.124 5.543 21.867", "Si 0.014 -0.013 23.822", "Si 6.282 4.419 23.821", "Si 7.075 6.630 23.833", "Si 0.737 2.227 23.817", "Si 7.090 -0.019 23.838", "Si 3.924 4.490 23.821", "Si 3.067 2.317 23.968", "Si 9.424 6.661 23.801", "Si 3.951 7.774 25.740", "Si 7.078 3.317 25.739", "Si 6.295 7.770 25.744", "Si 9.423 3.338 25.752", "Si 6.260 1.121 25.728", "Si 3.109 5.585 25.735", "Si 3.912 1.101 25.784", "Si 10.189 5.560 25.737", "Si 3.124 2.180 27.722", "Si 9.414 6.621 27.696", "Si 7.074 6.711 27.700", "Si 0.782 2.271 27.702", "Ge 7.037 -0.023 27.674", "Ge 3.890 4.429 27.676", "Ge 0.018 0.026 27.678", "Ge 6.299 4.467 27.678", "Si 3.901 1.106 29.668", "Si 10.186 5.553 29.653", "Si 6.297 7.786 29.653", "Si 9.439 3.343 29.654", "Ge 3.927 7.806 29.696", "Ge 7.069 3.360 29.696", "Ge 6.271 1.085 29.695", "Ge 3.125 5.533 29.697", "Si -0.020 -0.019 31.678", "Si 6.266 4.426 31.678", "Ge 7.039 6.664 31.627", "Ge 0.752 2.220 31.628", "Si 7.074 0.021 31.677", "Si 3.930 4.467 31.678", "Ge 3.157 2.228 31.637", "Ge 9.444 6.673 31.627", "Si 3.902 7.776 33.613", "Si 7.044 3.330 33.613", "Ge 6.270 7.757 33.652", "Ge 9.412 3.312 33.653", "Si 6.297 1.117 33.613", "Si 3.153 5.563 33.613", "Ge 3.929 1.134 33.657", "Ge 10.214 5.580 33.651", "Si 3.124 2.206 35.633", "Si 9.411 6.651 35.630", "Si 7.074 6.686 35.630", "Si 0.788 2.241 35.631", "Ge 7.040 -0.001 35.588", "Ge 3.896 4.445 35.589", "Ge 0.015 0.002 35.589", "Ge 6.301 4.447 35.589", "Si 3.902 1.107 37.568", "Si 10.188 5.553 37.566", "Si 6.298 7.784 37.567", "Si 9.441 3.339 37.567", "Ge 3.930 7.802 37.612", "Ge 7.073 3.357 37.612", "Ge 6.270 1.090 37.612", "Ge 3.126 5.535 37.612", "Si -0.018 -0.016 39.588", "Si 6.268 4.429 39.588", "Ge 7.041 6.668 39.543", "Ge 0.754 2.223 39.544", "Si 7.075 0.017 39.588", "Si 3.931 4.462 39.588", "Ge 3.159 2.224 39.545", "Ge 9.446 6.669 39.544", "Si 3.902 7.775 41.523", "Si 7.045 3.330 41.523", "Ge 6.270 7.758 41.568", "Ge 9.413 3.312 41.568", "Si 6.298 1.116 41.523", "Si 3.155 5.561 41.523", "Ge 3.930 1.134 41.568", "Ge 10.217 5.579 41.568", "Si 3.125 2.206 43.545", "Si 9.412 6.652 43.544", "Si 7.075 6.685 43.544", "Si 0.789 2.239 43.544", "Ge 7.041 0.000 43.500", "Ge 3.898 4.445 43.500", "Ge 0.016 0.001 43.500", "Ge 6.303 4.446 43.500", "Si 3.901 1.108 45.481", "Si 10.188 5.553 45.481", "Si 6.299 7.784 45.481", "Si 9.442 3.338 45.481", "Ge 3.931 7.801 45.523", "Ge 7.074 3.356 45.523", "Ge 6.270 1.090 45.523", "Ge 3.126 5.535 45.523", "Si -0.018 -0.015 47.498", "Si 6.268 4.430 47.498", "Ge 7.041 6.668 47.459", "Ge 0.754 2.223 47.459", "Si 7.076 0.016 47.498", "Si 3.932 4.461 47.498", "Ge 3.160 2.223 47.459", "Ge 9.446 6.668 47.459", "Si 3.899 7.777 49.433", "Si 7.042 3.331 49.433", "Ge 6.267 7.758 49.483", "Ge 9.410 3.313 49.483", "Si 6.302 1.115 49.433", "Si 3.158 5.560 49.433", "Ge 3.934 1.133 49.483", "Ge 10.220 5.578 49.483", "Si 3.124 2.207 51.456", "Si 9.410 6.653 51.456", "Si 7.077 6.684 51.456", "Si 0.790 2.239 51.456", "Ge 7.038 0.003 51.415", "Ge 3.895 4.448 51.415", "Ge 0.019 -0.003 51.415", "Ge 6.306 4.443 51.415", "Si 3.877 1.119 53.409", "Si 10.164 5.564 53.409", "Si 6.323 7.772 53.409", "Si 9.467 3.327 53.409", "Ge 3.949 7.798 53.435", "Ge 7.092 3.353 53.436", "Ge 6.252 1.093 53.436", "Ge 3.108 5.539 53.436"]}, "run_times": ["r²SCAN relaxation in our DFT code, 26 runs (224 atoms): 163 to 1,578 s each on 16 vCPUs (AMD EPYC, Intel Xeon).", "search of the dopant's sites with the learned potential PET-MAD (224 atoms): 740 s on 16 vCPUs (AMD EPYC).", "r²SCAN single point in our DFT code, 12 runs (2 to 224 atoms): 4 to 184 s each on 16 vCPUs (AMD EPYC).", "r²SCAN single point in our DFT code, 23 runs (224 to 448 atoms): 183 to 613 s each on 32 vCPUs (AMD EPYC).", "HSE06 single point in our DFT code, 10 runs (224 atoms): 135 to 211 s each on 32 vCPUs (AMD EPYC).", "HSE06 single point in our DFT code, 2 runs (2 to 8 atoms): 7 to 15 s each on 16 vCPUs (AMD EPYC).", "r²SCAN relaxation in our DFT code, 4 runs (448 atoms): 225 to 420 s each on 32 vCPUs (AMD EPYC).", "r²SCAN band edges of a bulk crystal in our DFT code, 4 runs (2 to 8 atoms): 4 to 18 s each on 16 vCPUs (AMD EPYC).", "HSE06 band edges of a bulk crystal in our DFT code, 2 runs (2 to 8 atoms): 6 to 24 s each on 16 vCPUs (AMD EPYC)."]}